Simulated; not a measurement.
{"subject": "Segregation of Sn in place of Al to the Σ3 (112)[1-10] symmetric tilt boundary of RhAl (CsCl type)", "series": ["Guests in place of Al at the Σ3 (112)[1-10] symmetric tilt boundary of RhAl (CsCl type), in which the guest changes", "Sn in place of Al at the grain boundaries of RhAl (CsCl type), in which the boundary changes"], "method": "Plane-wave PAW r²SCAN, at a cutoff of 450 eV, with no spin–orbit coupling, zero-point energy or entropy. The periodic cell has 192 sites and one guest for every 0.87 nm² of the boundary, 9.9 Å from its images. Its size is fixed, and its second boundary, whose atoms are held, is 14.8 Å away. The learned potential PET-MAD proposed forms at the boundary from 30 starts. r²SCAN relaxed 3 of those forms, mostly the likeliest to be lowest. The perfect crystal, in a cell of 128 sites, was searched likewise. Throughout, the perfect crystal included, the guest replaces one Al atom. It may prefer another sort of site, which isn't compared here. A guest beside a vacancy wasn't tried, and a large one may lie lower there. Relaxations ran to 0.015 eV/Å, looser than the program's default, on 4 k-points with a Gaussian smearing of 0.25 eV. Each energy is a single point on 22 k-points, at a smearing of 0.15 eV, with a search for lower electronic states, extrapolated to no smearing. In those the program solves a few k-points and interpolates to the rest, which isn't its default, and the search's trials take a coarser mesh. The other cells' meshes are about as dense. The other methods are such single points on r²SCAN's lowest structures, scaled to their own volume of RhAl: PBEsol (360 eV, lengths × 0.9977) and RPBE (360 eV, lengths × 1.0142). Neighbours are an element's atoms up to 1.25 times as far as its nearest. A segregation energy is a form's energy less that of the guest's lowest form in the perfect crystal, so a negative one means that the boundary binds it. Whether the guest would dissolve or precipitate isn't tested.", "known_errors": "In our tests on 6 cases in conducting compounds, twice the area moved the lowest segregation energy by 0.03 eV on average (3% of the mean size, and at most 0.05 eV), and the change in the work of separation by 0.02 eV on average (2% of the mean size, and at most 0.03 eV). Harder searches on other potentials found a form over 0.05 eV lower, in the bulk or at the boundary, in 1 of 20 random cases, and on the faces in 1 of 20. The wider cells were of NiAl, RuAl and TiN, the searches were in those, ZrN and TaN, and neither had a silicide or an antisite.", "lab_check": "Too few measurements could be compared to pass or fail our segregation energies in conducting compounds. Against the only one, a loosely measured free energy in NiAl, r²SCAN bound the guest too strongly, by 438% of the measured size.", "clean_boundary": {"method": "r²SCAN", "crystal": "CsCl type", "sigma": 3, "disorientation_deg": 60.0, "energy_J_m2": 0.646, "excess_volume_A": 0.18, "work_of_separation_J_m2": 3.93, "roomiest_hole_radius_A": 1.9, "roomiest_hole_radius_in_the_bulk_A": 1.67, "repeat_in_coincidence_cells": 1, "found_by": "A search of 1,212 trials on interatomic potentials, ranked by the learned PET-MAD, varied the grains' slide, the boundary's number of atoms and its repeat, at the crystal's composition. r²SCAN relaxed the lowest candidates, and this is the lowest of those that ended soundly, or the simplest that ties with it."}, "in_the_perfect_crystal": [{"form": "in place of Al", "r²SCAN": {"site_without_the_guest": {"neighbours": "8 Rh at a mean 2.58 Å and 6 Al at a mean 2.98 Å", "Voronoi_volume_A3": 13.2}, "guest_to_neighbours_A": {"Rh": [2.63, 2.63, 2.63, 2.63, 2.63, 2.63, 2.63, 2.63], "Al": [3.02, 3.02, 3.02, 3.02, 3.02, 3.02]}, "guest_Voronoi_volume_A3": 13.9, "largest_move_of_the_host_A": 0.05, "guest_Bader_charge_e": 0.73}}], "at_the_boundary": [{"form": "in place of Al, on the plane (the roomiest site)", "such_places_per_nm2": 4.6, "r²SCAN": {"site_without_the_guest": {"neighbours": "8 Rh at a mean 2.64 Å and 6 Al at a mean 3.03 Å", "Voronoi_volume_A3": 14.2}, "guest_to_neighbours_A": {"Rh": [2.64, 2.64, 2.7, 2.7, 2.71, 2.71, 2.71, 2.71], "Al": [3.08, 3.08, 3.08, 3.08, 3.08, 3.08]}, "guest_Voronoi_volume_A3": 15.0, "largest_move_of_the_host_A": 0.07, "guest_Bader_charge_e": 0.66, "segregation_energy_eV": -0.89}}, {"form": "in place of Al, 1.3 Å from the plane", "such_places_per_nm2": 9.2, "r²SCAN": {"site_without_the_guest": {"neighbours": "7 Rh at a mean 2.59 Å and 6 Al at a mean 2.93 Å", "Voronoi_volume_A3": 13.7}, "guest_to_neighbours_A": {"Rh": [2.62, 2.65, 2.65, 2.65, 2.67, 2.67, 2.69], "Al": [2.71, 3.01, 3.01, 3.05, 3.06, 3.08]}, "guest_Voronoi_volume_A3": 14.7, "largest_move_of_the_host_A": 0.13, "guest_Bader_charge_e": 0.49, "segregation_energy_eV": -0.64}}, {"form": "in place of Al, 2.5 Å from the plane (the tightest site)", "such_places_per_nm2": 9.2, "r²SCAN": {"site_without_the_guest": {"neighbours": "8 Rh at a mean 2.59 Å and 6 Al at a mean 2.98 Å", "Voronoi_volume_A3": 13.3}, "guest_to_neighbours_A": {"Rh": [2.59, 2.59, 2.61, 2.64, 2.66, 2.67, 2.67, 2.68], "Al": [2.98, 2.98, 3.04, 3.04, 3.07, 3.08]}, "guest_Voronoi_volume_A3": 14.1, "largest_move_of_the_host_A": 0.08, "guest_Bader_charge_e": 0.72, "segregation_energy_eV": -0.32}}], "lowest_form": {"segregation_energy_eV": {"r²SCAN": -0.89, "PBEsol": -0.84, "RPBE": -0.83}, "agreement": "The methods agree on the sign. In r²SCAN, PBEsol and RPBE the boundary binds the guest. They span 0.06 eV, or 7% of the largest."}, "cohesion": {"method": "The cell is parted at the weakest cut that was found for the clean boundary (others may be as weak) by 13 Å of vacuum, with a dipole correction, and relaxed. The change in the work of separation is the guest's energy on the faces less that in its lowest form at the boundary (Rice and Wang's measure), so a positive one strengthens it and a negative one embrittles it. This is ideal brittle parting, with no plasticity, and it matters only as far as the guest gathers there. r²SCAN relaxed 1 of the potential's forms on the faces.", "lab_check": "Too few measurements could be compared to pass or fail our changes to cohesion in conducting compounds. r²SCAN had the right sign for 0 of 2 guests that mechanical tests find to strengthen NiAl's boundaries, or for 2 of 2 with the guest left where the cut finds it. No other compound was checked.", "with_the_guest_in_its_lowest_form_on_or_just_under_either_face": {"form": "in place of Al, 0.4 Å beyond the outermost plane of a face that ends in Al and Rh", "r²SCAN": {"site_without_the_guest": {"neighbours": "5 Rh at a mean 2.55 Å and 3 Al at a mean 2.92 Å"}, "guest_off_that_site_A": 0.39, "guest_to_neighbours_A": {"Rh": [2.67, 2.68, 2.75, 2.75, 2.89], "Al": [3.06, 3.07, 3.26]}, "largest_move_of_the_host_A": 0.07, "guest_Bader_charge_e": 0.43, "change_in_work_function_eV": 0.05, "segregation_energy_eV": -2.35}, "change_in_work_of_separation_eV_per_guest": {"r²SCAN": -1.46, "PBEsol": -1.39, "RPBE": -1.39}, "at_this_coverage": {"r²SCAN": {"J_m2": -0.27, "percent_of_the_clean_work": -6.8}}, "agreement": "The methods agree on the sign. In r²SCAN, PBEsol and RPBE it lowers the work of separation of the boundary. They span 0.07 eV, or 5% of the largest."}, "with_the_guest_left_where_that_cut_finds_it": "the same form"}, "structure": {"about": "The lowest form at the boundary, relaxed in r²SCAN, in Å, from the guest outwards. The boundary is normal to z.", "cell": [[8.425, 5.159, 0.0], [-8.425, 5.159, 0.0], [0.0, 0.0, 29.547]], "atoms": "Sn 0.00 0.00 0.00; Rh 0.00 -2.64 0.00; Rh 0.00 2.64 0.00; Rh 0.00 -0.87 2.56; Rh 0.00 -0.87 -2.56; Rh 2.13 0.88 -1.42; Rh 2.13 0.88 1.42; Rh -2.13 0.88 -1.42; Rh -2.13 0.88 1.42; Al 0.00 1.76 -2.52; Al 2.13 -1.75 1.36; Al 0.00 1.76 2.52; Al 2.13 -1.75 -1.36; Al -2.13 -1.75 1.36; Al -2.13 -1.75 -1.36; Al -4.21 0.00 0.00; Al 4.21 0.00 0.00; Al 0.00 -3.43 2.49; Al 0.00 -3.43 -2.49; Al 2.11 3.43 -1.35; Al 2.11 3.43 1.35; Al -2.11 3.43 -1.35; Al -2.11 3.43 1.35; Al 2.11 0.02 3.75; Al 2.11 0.02 -3.75; Al -2.11 0.02 3.75; Al -2.11 0.02 -3.75; Rh -4.20 -2.58 0.00; Rh 4.20 -2.58 0.00; Rh 4.21 -0.86 2.53; Rh 4.21 -0.86 -2.53; Rh 0.00 4.31 -2.53; Rh 0.00 4.31 2.53; Rh -4.22 -0.86 2.53; Rh -4.22 -0.86 -2.53; Rh 2.10 -2.55 3.79; Rh 2.10 -2.55 -3.79; Rh -2.11 -2.55 3.79; Rh -2.11 -2.55 -3.79; Rh 0.00 0.89 -4.98; Rh 0.00 0.89 4.98; Rh 2.10 2.61 -3.79; Rh 2.10 2.61 3.79; Rh -2.11 2.61 -3.79; Rh -2.11 2.61 3.79; Al 0.00 5.16 0.00; Al 4.22 1.74 -2.50; Al 4.22 1.74 2.50; Al -4.22 1.74 -2.50; Al -4.22 1.74 2.50; Al 0.00 -1.69 4.97; Al 0.00 -1.69 -4.97; Al 0.00 3.47 -4.96; Al 0.00 3.47 4.96; Rh 6.31 0.86 1.38; Rh 6.31 0.86 -1.38; Rh -6.32 0.86 -1.38; Rh -6.32 0.86 1.38; Rh 0.00 -4.27 4.97; Rh 0.00 -4.27 -4.97; Rh 4.21 0.89 -4.97; Rh 4.21 0.89 4.97; Rh -4.22 0.89 -4.97; Rh -4.22 0.89 4.97; Rh 2.10 -0.82 6.19; Rh 2.10 -0.82 -6.19; Rh -2.11 -0.82 6.19; Rh -2.11 -0.82 -6.19; Al 4.21 -1.69 4.96; Al 4.21 -1.69 -4.96; Al -4.22 -1.69 4.96; Al -4.22 -1.69 -4.96; Al 2.10 1.75 -6.19; Al 2.10 1.75 6.19; Al -2.11 1.75 -6.19; Al -2.11 1.75 6.19; Al 6.32 0.02 3.74; Al 6.32 0.02 -3.74; Al -6.32 0.02 3.74; Al -6.32 0.02 -3.74; Al 2.10 -3.41 6.19; Al 2.10 -3.41 -6.19; Al -2.11 -3.41 6.19; Al -2.11 -3.41 -6.19; Al 0.00 0.04 7.40; Al -0.01 0.04 -7.40; Rh -0.01 -2.54 7.40; Rh -0.01 -2.54 -7.40; Rh -0.01 2.62 -7.40; Rh 0.00 2.62 7.40; Al 4.21 0.04 7.40; Al 4.21 0.04 -7.40; Al -4.22 0.04 7.40; Al -4.22 0.04 -7.40; Rh 6.31 -0.82 6.19; Rh 6.31 -0.82 -6.19; Rh 4.21 -2.54 7.40; Rh 4.21 -2.54 -7.40; Rh -6.32 -0.82 6.19; Rh -6.32 -0.82 -6.19; Rh -4.22 -2.54 7.40; Rh -4.22 -2.54 -7.40; Rh 2.10 0.90 -8.61; Rh 2.10 0.90 8.61; Rh -2.11 0.90 -8.61; Rh -2.11 0.90 8.61; Al 0.00 -5.12 7.40; Al -0.01 -5.12 -7.40; Al 2.10 -1.67 8.61; Al 2.10 -1.67 -8.61; Al -2.11 -1.67 8.61; Al -2.11 -1.67 -8.61; Al 2.10 3.49 -8.61; Al 2.10 3.49 8.61; Al -2.11 3.49 8.61; Al -2.11 3.49 -8.61; Rh -0.01 -0.81 9.83; Rh -0.01 -0.81 -9.83; Al -0.01 1.77 9.84; Al -0.01 1.76 -9.84; Al -0.01 -3.39 9.84; Al -0.01 -3.39 -9.84; Rh 6.31 0.90 -8.61; Rh 6.31 0.90 8.61; Rh -6.32 0.90 8.61; Rh -6.32 0.90 -8.61; Rh 4.21 -0.81 9.83; Rh 4.21 -0.81 -9.83; Rh -4.22 -0.81 9.83; Rh -4.22 -0.81 -9.83; Rh -0.01 4.35 -9.83; Rh -0.01 4.35 9.83; Al 4.21 1.76 -9.84; Al 4.21 1.77 9.84; Al -4.22 1.77 9.84; Al -4.22 1.76 -9.84; Al 2.10 0.06 -11.05; Al 2.10 0.06 11.05; Al -2.11 0.06 -11.05; Al -2.11 0.06 11.05; Rh 2.10 -2.53 11.00; Rh 2.10 -2.53 -11.00; Rh -2.11 -2.53 11.00; Rh -2.11 -2.53 -11.00; Rh 2.10 2.63 11.00; Rh 2.10 2.63 -11.00; Rh -2.11 2.63 11.00; Rh -2.11 2.63 -11.00; Rh -0.01 0.93 12.27; Rh -0.01 0.93 -12.27; Al -0.01 -1.66 -12.30; Al -0.01 -1.66 12.30; Al 6.31 0.06 -11.05; Al 6.31 0.06 11.05; Al -6.32 0.06 11.05; Al -6.32 0.06 -11.05; Al -0.01 3.50 -12.30; Al -0.01 3.50 12.30; Rh -0.01 -4.22 12.27; Rh -0.01 -4.23 -12.27; Rh 4.21 0.93 12.27; Rh 4.21 0.93 -12.27; Rh -4.22 0.93 12.27; Rh -4.22 0.93 -12.27; Al 4.21 -1.66 12.30; Al 4.21 -1.66 -12.30; Al -4.22 -1.66 12.30; Al -4.22 -1.66 -12.30; Rh 2.10 -0.79 -13.40; Rh 2.10 -0.79 13.40; Rh -2.11 -0.79 -13.40; Rh -2.11 -0.79 13.40; Al 2.10 1.81 13.43; Al 2.10 1.81 -13.43; Al -2.11 1.81 13.43; Al -2.11 1.81 -13.43; Al 2.10 -3.35 13.43; Al 2.10 -3.35 -13.43; Al -2.11 -3.35 13.43; Al -2.11 -3.35 -13.43; Al -0.01 0.08 14.77; Rh 6.31 -0.79 -13.40; Rh 6.31 -0.79 13.40; Rh -6.33 -0.79 -13.40; Rh -6.33 -0.79 13.40; Rh -0.01 -2.49 14.77; Rh -0.01 2.67 14.77; Al 4.20 0.08 14.77; Al -4.22 0.08 14.77; Rh 4.20 -2.49 14.77; Rh -4.22 -2.49 14.77; Al -0.01 -5.07 14.77"}, "run_times": ["relaxations with the learned potential PET-MAD, which propose the guest's sites, 3 runs (128 to 192 atoms): 56 to 217 s each on 16 vCPUs (AMD EPYC, Intel Xeon).", "r²SCAN relaxation, 7 runs (128 to 192 atoms): 104 to 583 s each on 8 vCPUs (AMD EPYC, Intel Xeon).", "r²SCAN single point, with a search for lower electronic states, in the DFT code (128 atoms): 32 s on one H100.", "r²SCAN single point, with a search for lower electronic states, in the DFT code, 5 runs (128 to 192 atoms): 461 to 1,774 s each on 16 vCPUs (Intel Xeon).", "PBEsol stresses of the perfect crystal, for its lattice, in the DFT code (2 atoms): 10 s on 16 vCPUs (AMD EPYC).", "PBEsol single point, with a search for lower electronic states, in the DFT code, 2 runs (128 to 192 atoms): 78 to 434 s each on 16 vCPUs (AMD EPYC, Intel Xeon).", "PBEsol single point, with a search for lower electronic states, in the DFT code, 4 runs (128 to 192 atoms): 21 to 58 s each on one H100.", "RPBE stresses of the perfect crystal, for its lattice, in the DFT code (2 atoms): 8 s on 16 vCPUs (AMD EPYC).", "RPBE single point, with a search for lower electronic states, in the DFT code, 2 runs (128 to 192 atoms): 96 to 538 s each on 16 vCPUs (Intel Xeon).", "RPBE single point, with a search for lower electronic states, in the DFT code, 2 runs (128 to 192 atoms): 17 to 28 s each on one H200.", "r²SCAN single point, with a search for lower electronic states, in the DFT code, 2 runs (192 atoms): 46 to 66 s each on one H200.", "r²SCAN relaxation (192 atoms): 16 s on one H100.", "r²SCAN relaxation, 2 runs (192 atoms): 268 to 538 s each on 16 vCPUs (Intel Xeon).", "RPBE single point, with a search for lower electronic states, in the DFT code, 2 runs (192 atoms): 36 to 38 s each on one H100."]}